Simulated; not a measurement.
{"film": "Rh", "face": "Rh(111)", "precursor": "RhCp(CO)2", "co_reactants": ["O3"], "abbreviations": {"CpH": "cyclopentadiene, C5H6", "Cp": "cyclopentadienyl, C5H5"}, "about": "A calculated cycle of thermal atomic layer deposition (ALD), in growth on one face of the film itself, so it says nothing of nucleation on another material. Its values are calculated, and use a measurement only where they say so. The precursor and the process may never have been tried, and volatility wasn't calculated. * marks an adsorbed species, (g) a gas and (s) a solid. Formulas show which atoms are joined, and no multiple bonds.", "caveat": "In rev-vdW-DF2's tests of this slab with Cl, CO and an adatom, a finer k-mesh than the energies' moved an energy of adsorption by up to 0.01 eV (0.6%), a wider cell (where the site was the same) by 0.04 eV (2.1%), and more held layers by 0.06 eV (3.0%), where the percentages are of those energies' mean size. The clean slab has no moment in rev-vdW-DF2, but r²SCAN+rVV10 has a magnetic state that is 3 meV an atom lower, which isn't used.", "series": ["Thermal ALD on Rh(111) with O3, in which the metal's precursor changes", "Thermal ALD on Rh(111) from RhCp(CO)2, in which the co-reactant changes", "Thermal ALD from RhCp(CO)2 and O3, in which the film or its face changes"], "conditions": "RhCp(CO)2 at 10 Pa for 2 s, then O3 at 100 Pa for 10 s, each followed by 5 s in vacuum.", "method": {"slab": "The slab was cut from the crystal at rev-vdW-DF2's lattice (a = 3.811 Å), and is 6.6 Å thick, with its lowest 50% of atoms held.", "dft": "Plane-wave PAW DFT in our DFT code. Each adsorbed fragment and each step was calculated alone on a slab about 11 to 14 Å wide. Learned potentials proposed poses and paths, and rev-vdW-DF2 gave the structures and the adsorbates' harmonic vibrations. r²SCAN+rVV10, optB88-vdW and RPBE are single points on those. optB88-vdW is close kin to rev-vdW-DF2, so their agreement shows little. RPBE has no dispersion, and can leave a molecule unbound on those structures, which acts as a false barrier to its landing, so its kinetics means little for bulky precursors.", "network": "The steps were listed by rule: the loss of each ligand, the scissions of small fragments, chosen transfers of H and of ligands, and the ways to volatile products. A step outside that list may be faster. A metal complex or silane that any of our cycles doses is taken only in the pose in which it lands, even where a step makes it on the face. Some have a form that is lower by 0.2 to about 2 eV, so such a step can be far too slow. A larger ligand breaks down only by the one or two routes that a rough search with the learned potential PET-MAD found easiest, and takes H in one order. That choice matters: for one Ru precursor, adding other cycles' carbon fragments cut the growth 7 to 600 times, and the precursor's own deposition thousands of times.", "rates": "Harmonic transition-state theory, on the adsorbates' own modes less a saddle's lowest, with those under 50 cm⁻¹ raised to that, and ideal gases with their full entropy. There's no tunnelling, and equivalent paths count once. Diffusion and a molecule's landing in its adsorbed state are assumed to have no barrier. An atom joins or leaves a solid, with no barrier, as a bare adatom. On a flat face a lone one usually lies well above the solid, so the last ligand may leave more easily at a real step or island. A metal atom can also do so with one of the face's O, as at a kink, and in a further run with one halogen. Either can give etching, which may or may not be real. Where DFT's layers of a compound film's own elements, or of Al or Zn, gather into islands, atoms also pass straight between those and the solids, which can speed etching as well as growth, though a step's values are a lone adatom's. Other atoms first have to leave theirs.", "simulation": "Our own mean-field rate equations, with 15 sites a nm² and nothing fitted to measurements, ran from the clean face for up to 100 cycles. Residues can go on building up for thousands, so even a growth that isn't marked as still changing may later fall, or stop. By-products never return, one with a metal, Si or B but no C or H leaves no faster than its vapour pressure in that functional allows (where it isn't also a reactant, and the calculated solids and 100 Pa of O2 can make it up; RPBE's is often many powers of ten above the others', and can give false etching), and the face keeps its structure. In a cycle, residues stay on top and block the face, and a solid that their chemical potentials favour is only noted. The precursor was also run by itself, on the steps that all its cycles on this face share, and once more with its metal's carbides, nitrides, oxides and phosphides free to grow and one atomic layer of the film within reach. Any carbon of its own can also become graphite, with no barrier, in a third such run, and in no other. In those three its own O, and its N except on a nitride, are crowded as its other fragments are. No other solid has a surface of its own, so the model can miss the growth of an oxide that ends a real window. The cycles ended sooner only where they repeated exactly, or were very slow to integrate. Any others are marked as still changing if their deposit varied by over 5% plus 0.005 atoms a nm² in the last 30, unless they swing. A swing's mean can depend on the time steps. Bare foreign adatoms that are under 1e-20 a site name no solid, unless the face also holds islands of them, or bare carbon chains.", "crowding": "A fragment's binding weakens as in DFT's layers of it, or of one with the same two or more atoms other than H, and steeply beyond the densest, which a small cell can make too sharp for a large ligand. Any other, and NH3, is raised by the layer's spreading pressure times its van der Waals footprint, and if it's volatile by at most its binding. Any attraction in DFT's layers is left out, unless single atoms gather into islands. A gas with a calculated vapour pressure counts as volatile above 1e-4 Pa, a sharp switch that can itself start or stop the growth. Only this cycle's own layers lend their curves, so another cycle on this face may crowd the same fragment differently. A molecule that may lie on top of the layer takes almost no room, so one that evaporates slowly can pile up past a layer. A metal complex's saddle is raised as its reactants are, and any other by the mean of its two sides. There are no hydrogen bonds between unlike species, so NH3 and H2O are hindered too much. In 5678 of our rev-vdW-DF2 calculations of a fragment or a saddle in a layer of another, made after this rule was chosen, the mean rise was 0.52 eV, and 0.80 eV by this rule, whose mean error was 0.50 eV (77% of the rises' mean size). 40% of those layers were of O, CO, Cl or F, and 75% on pure metals. A full layer can jam, since a step's products need their whole size in it, which can give a false lack of growth. Growth can be very sensitive to those sizes: making one residue 7% smaller cut one cycle's a hundredfold, and giving fragments that differ only in H their own sizes, in place of one, moved some onsets by over 200 K, in several functionals alike. The model also assumes that H crowds only H, that bare metal atoms crowd only each other, that a co-reactant's own O, N, halogen, Si, B, Al or Zn species crowd only each other (but for O beside a halide or oxide precursor), and that all the rest crowd each other. In DFT's layers those groups do crowd each other. The assumption stands in for a real layer's defects and for reactions on top of it, so the groups' amounts can add up to more than a real face holds. One further run has a single group. Where a layer was calculated in two cells, and its lone fragment binds more strongly in the wider one than in the narrower, that gain counts as part of the crowding here, also for the fragments that take its curve, and so isn't in the printed steps."}, "checks_against_measurements": ["This model missed our pass mark against published processes (70% of each outcome right, and temperatures within 50 K, better than guessing their median and 75% in order). So did an earlier version, whose cases guided its changes. It ran at its own doses, on flat faces, and is fitted to no case, but wasn't built blind to any. Growth counted, self-limited or not, at any temperature that the paper tried, unless one foreign solid stayed favoured. The figures are rev-vdW-DF2's. Its new cases are too few for a pass. Of 6 processes that grew the metal, it grew it in 3, but all of those are just old cases with one more dose. In 6 that grew an oxide or a nitride, it grew no metal, but nothing else either. For 7 precursors, its temperatures of decomposition were a mean 219 K from the published ones (42% of the absolute temperature; +162 K with its sign), or 120 K (23%; +40 K) if their carbon can become graphite, against 85 K for guessing their median. Many of the published ones are only upper bounds, and one is disputed. On the old cases, which are no test of the changes, it grew the metal in 19 of the 24 that did (RPBE in 4, and rev-vdW-DF2 in 2 if every adsorbate crowds every other), and wrongly in 3 of the 11 that didn't. It was off by 78 K (16%; +58 K) in 18 lowest reported temperatures of growth, against 47 K for guessing, and by 267 K (50%; +255 K) in 8 of decomposition, or 126 K (24%; +37 K) with graphite, against 86 K. Temperatures outside 50 to 650 °C count as those ends, and without graphite 9 of the 15 precursors didn't decompose below 650 °C. Most of the processes that grew the metal burn the ligands of Ru, Rh or Ir, and none confirms the model's growth from a chloride, or of a silicide or an aluminide.", "Against the tabulated enthalpies of 26 whole reactions of 12 precursors (halides, carbonyls and RuO₄), for each molecule of precursor, the mean absolute error was 1.57 eV (47% of the mean size) in rev-vdW-DF2, 1.59 (47%) in r²SCAN+rVV10, 1.94 (57%) in optB88-vdW and 1.76 (52%) in RPBE. Every one was too far uphill in every method, so the methods' spread doesn't show this error. VASP repeated three of them in all but RPBE, and was a further 0.05 to 0.36 eV uphill (2% to 13% of the error). In rev-vdW-DF2, 93 differences between them of over 0.3 eV (5.1 on average) were 15% off, and 95% had the right sign. So rev-vdW-DF2 missed our pass mark (0.5 eV and 15%). For 3 that burn two precursors' ligands, the mean absolute error was 5.53 eV (8.9% of the mean size) in rev-vdW-DF2, 4.46 (7.1%) in r²SCAN+rVV10, 5.67 (9.1%) in optB88-vdW and 4.88 (7.8%) in RPBE. So rev-vdW-DF2 missed our pass mark (the same).", "Against 15 barriers of small molecules on Ru, Rh, Ir and NiAl, derived from measurements (three are those of functionals that match molecular beams, one of them RPBE), the mean absolute error was 0.41 eV (46% of the mean size) in rev-vdW-DF2, 0.50 (55%) in r²SCAN+rVV10, 0.35 (39%) in optB88-vdW and 0.16 (18%) in RPBE. On average rev-vdW-DF2 put the 7 from the gas 0.56 eV (77%) too low, the 5 splittings on the surface 0.29 eV (31%) too low and the 3 recombinations 0.28 eV (22%) too high. In rev-vdW-DF2, 29 differences between them of over 0.2 eV (0.87 on average) were 58% off, and 86% had the right sign. So rev-vdW-DF2 missed our pass mark (0.2 eV and 25%, with differences under 50% off and 85% right in sign). RPBE met it. Trends between faces are barely tested. No measured case had a halogen, a precursor or a large ligand, or was on Mo or a silicide.", "Against 9 binding energies of H, O and small molecules on Ru, Rh and Ir, derived from measurements, the mean absolute error was 0.33 eV (29% of the mean size) in rev-vdW-DF2, 0.49 (43%) in r²SCAN+rVV10, 0.33 (29%) in optB88-vdW and 0.29 (25%) in RPBE. In rev-vdW-DF2, all of them were too strong. RPBE's error is mostly that of NH₃ and two alkanes, which it binds too weakly or not at all. In rev-vdW-DF2, 7 differences between them of over 0.2 eV (0.61 on average) were 25% off, and 100% had the right sign. So rev-vdW-DF2 missed our pass mark (0.2 eV and 25%, with differences under 50% off and 85% right in sign). Trends between faces are barely tested. No measured case had a halogen, a precursor or a large ligand, or was on Mo or a compound."], "this_network": {"fragments": 80, "steps": {"with a saddle": 139, "with an estimated top": 4, "dropped, since a fragment of theirs falls apart by itself": 1, "left out for want of a value": 1}, "layers": 12, "left_out": ["CH2* + O* → CH* + OH*"]}, "how_steps_are_given": "Each functional's list is the reaction energy and the barrier (electronic, in eV), and log10 of the rate constant per second at 200, 300 and 400 °C. All are for the bare face, and count from reactants that lie apart, so crowding changes them. A rate is the constant times each reactant's coverage, and a landing's is for one site at its dose's pressure. The bonds and the prefactor are rev-vdW-DF2's, and the prefactor goes with the electronic barrier at 300 °C. The lists of fastest steps rank only scissions, chosen transfers and desorption, and not additions or most other reverse steps, which may be faster.", "cycle": {"simulation": "rev-vdW-DF2's at 275 °C", "outcome": "self-limited growth", "its last cycle's balance for each Rh atom, to two figures, without traces but with side reactions, which an endless supply of gas can make huge": "RhCp(CO)2(g) + 1.7e+06 O3(g) → Rh(s) + 0.58 CpH(g) + 3.2 CO2(g) + 0.93 CO(g) + 0.27 H2(g) + 2.5e+06 O2(g) + 0.5 H2O(g)", "route": "One closed route along that cycle's net flows, for one unit of Rh. Others run beside it, so its net reaction needn't be the balance.", "net": {"reaction": "RhCp(CO)2(g) + 23/6 O3(g) → Rh(s) + 2/3 CpH(g) + 5/3 CO2(g) + 2 CO(g) + 23/6 O2(g) + 1/2 H2O(g)", "electronic energy, and free energy at 200, 300 and 400 °C with each gas at 1 bar, in eV": {"rev-vdW-DF2": [-11.68, -14.31, -14.85, -15.38], "r²SCAN+rVV10": [-13.36, -15.99, -16.53, -17.06], "optB88-vdW": [-11.98, -14.61, -15.15, -15.68], "RPBE": [-12.18, -14.81, -15.35, -15.88]}, "agreement": "The functionals agree on the sign at 300 °C, where they differ by up to 1.68 eV, or 11% of its mean size.", "by_other_methods": {"about": "Enthalpy at 298 K, partly from measurement. The gases and the solid's free atoms are in each method, in Gaussians, with rev-vdW-DF2's vibrations. The atoms condense by their elements' measured enthalpies of sublimation (CRC Handbook, 2000), and a compound forms from its elements in rev-vdW-DF2. It has no spin–orbit coupling, whose lowering of a heavy atom would put deposition further downhill. No rate or simulation uses it. Against the tabulated enthalpies of 12 reductions of gaseous halides and oxides by H₂, the mean absolute error was 0.46 eV (20% of the mean size) in ωB97M-V, 0.55 (23%) in ωB97M(2) and 0.35 (15%) in CCSD(T). So ωB97M-V missed our pass mark (0.5 eV and 15%). On the 26 reactions by which the slabs' methods were checked, the mean absolute error was 0.72 eV (21% of the mean size) in ωB97M-V, 0.85 (25%) in ωB97M(2) and 0.32 (9.4%) in CCSD(T). On the 3 that burn ligands, the mean absolute error was 1.68 eV (2.7% of the mean size) in ωB97M-V, 1.68 (2.7%) in ωB97M(2) and 0.32 (2.1%) in CCSD(T) (on the 1 that gave a value). No scored case had Rh or Ir.", "enthalpy_at_25_°C_eV": {"CCSD(T)": -13.72, "ωB97M-V": -15.32, "ωB97M(2)": -14.46}}}, "doses": [{"dose": "RhCp(CO)2", "sum": "RhCp(CO)2(g) → Rh(s) + 2/3 CpH(g) + 1/3 CCHCHCHC* + 2 CO(g)", "steps": [{"step": "RhCp(CO)2(g) → RhCp(CO)2*", "rev-vdW-DF2": [-3.17, 0.0, 3.7, 3.7, 3.7], "r²SCAN+rVV10": [-3.64, 0.0, 3.7, 3.7, 3.7], "optB88-vdW": [-3.18, 0.0, 3.7, 3.7, 3.7], "RPBE": [-1.42, 0.0, 3.7, 3.7, 3.7]}, {"step": "RhCp(CO)2* → RhCp(CO)* + CO*", "rev-vdW-DF2": [-0.6, 0.05, 12.2, 12.3, 12.4], "r²SCAN+rVV10": [-0.75, 0.04, 12.3, 12.4, 12.5], "optB88-vdW": [-0.46, 0.05, 12.2, 12.3, 12.4], "RPBE": [-0.03, 0.03, 12.4, 12.5, 12.5], "bonds_at_the_saddle": "Rh–C 2.53 Å", "log10_prefactor": 12.8}, {"step": "RhCp(CO)* → Rh(Cp)* + CO*", "rev-vdW-DF2": [0.0, 0.23, 10.4, 11.0, 11.4], "r²SCAN+rVV10": [0.11, 0.31, 9.5, 10.3, 10.8], "optB88-vdW": [-0.04, 0.14, 11.4, 11.8, 12.1], "RPBE": [-0.66, 0.0, 13.0, 13.1, 13.1], "bonds_at_the_saddle": "Rh–C 2.68 Å", "log10_prefactor": 13.0}, {"step": "Rh(Cp)* → Rh* + (Cp)*", "note": "Its top is the highest of several saddles.", "rev-vdW-DF2": [0.07, 0.71, 4.7, 5.9, 6.7], "r²SCAN+rVV10": [0.01, 0.66, 5.2, 6.3, 7.1], "optB88-vdW": [0.13, 0.76, 4.1, 5.4, 6.3], "RPBE": [0.69, 1.3, -1.6, 0.7, 2.3], "bonds_at_the_saddle": "Rh–C 2.08 Å", "log10_prefactor": 12.1}, {"step": "(Cp)* → CHCHCHCHCH*", "times": "1/3", "rev-vdW-DF2": [0.36, 1.14, 1.6, 3.6, 5.0], "r²SCAN+rVV10": [0.31, 1.17, 1.3, 3.3, 4.8], "optB88-vdW": [0.44, 1.2, 0.9, 3.0, 4.5], "RPBE": [0.47, 1.23, 0.6, 2.8, 4.3], "bonds_at_the_saddle": "C–C 1.99 Å", "log10_prefactor": 13.6}, {"step": "CHCHCHCHCH* → CHCHCHCHC* + H*", "times": "1/3", "rev-vdW-DF2": [-0.25, 0.33, 10.6, 11.1, 11.4], "r²SCAN+rVV10": [-0.31, 0.31, 10.8, 11.2, 11.5], "optB88-vdW": [-0.2, 0.38, 10.0, 10.6, 11.0], "RPBE": [-0.22, 0.37, 10.2, 10.7, 11.1], "bonds_at_the_saddle": "C–H 1.57 Å", "log10_prefactor": 13.9}, {"step": "CHCHCHCHC* → CCHCHCHC* + H*", "times": "1/3", "rev-vdW-DF2": [-0.23, 0.39, 10.6, 11.1, 11.6], "r²SCAN+rVV10": [-0.3, 0.35, 11.0, 11.5, 11.9], "optB88-vdW": [-0.21, 0.42, 10.2, 10.8, 11.3], "RPBE": [-0.27, 0.37, 10.8, 11.3, 11.7], "bonds_at_the_saddle": "C–H 1.50 Å", "log10_prefactor": 14.5}, {"step": "(Cp)* + H* → CpH*", "times": "2/3", "rev-vdW-DF2": [0.63, 0.9, 3.4, 5.1, 6.3], "r²SCAN+rVV10": [0.73, 0.96, 2.8, 4.7, 5.9], "optB88-vdW": [0.55, 0.93, 3.2, 4.9, 6.2], "RPBE": [0.53, 0.89, 3.6, 5.3, 6.4], "bonds_at_the_saddle": "C–H 1.48 Å", "log10_prefactor": 13.1}, {"step": "CpH* → CpH(g)", "times": "2/3", "rev-vdW-DF2": [2.29, 2.29, -6.0, -1.8, 1.1], "r²SCAN+rVV10": [2.66, 2.66, -9.9, -5.1, -1.7], "optB88-vdW": [2.19, 2.19, -4.9, -1.0, 1.8], "RPBE": [0.8, 0.8, 9.9, 11.3, 12.2], "log10_prefactor": 18.3}, {"step": "CO* → CO(g)", "times": "2", "rev-vdW-DF2": [2.1, 2.1, -5.7, -1.9, 0.7], "r²SCAN+rVV10": [2.3, 2.3, -7.8, -3.7, -0.8], "optB88-vdW": [2.0, 2.0, -4.6, -1.0, 1.5], "RPBE": [1.58, 1.58, -0.2, 2.7, 4.6], "log10_prefactor": 16.6}, {"step": "Rh* → Rh(s)", "reaction_energy_eV": {"rev-vdW-DF2": -1.55, "r²SCAN+rVV10": -1.62, "optB88-vdW": -1.47, "RPBE": -1.36}}]}, {"dose": "O3", "sum": "1/3 CCHCHCHC* + 23/6 O3(g) → 5/3 CO2(g) + 23/6 O2(g) + 1/2 H2O(g)", "steps": [{"step": "O3(g) → O2* + O*", "times": "23/6", "note": "No minimum was found for O3*, whose pieces stand for it.", "rev-vdW-DF2": [-5.22, 0.0, 5.1, 5.0, 5.0], "r²SCAN+rVV10": [-5.83, 0.0, 5.1, 5.0, 5.0], "optB88-vdW": [-5.32, 0.0, 5.1, 5.0, 5.0], "RPBE": [-4.15, 0.0, 5.1, 5.0, 5.0]}, {"step": "CCHCHCHC* + O* → CCHCHCHCO*", "times": "1/3", "rev-vdW-DF2": [0.28, 1.66, -4.6, -1.5, 0.6], "r²SCAN+rVV10": [0.32, 1.81, -6.2, -2.8, -0.5], "optB88-vdW": [0.32, 1.68, -4.8, -1.7, 0.5], "RPBE": [0.29, 1.7, -5.0, -1.9, 0.4], "bonds_at_the_saddle": "C–O 1.89 Å", "log10_prefactor": 13.1}, {"step": "CCHCHCHCO* → CHCHCHC* + CO*", "times": "1/3", "rev-vdW-DF2": [-0.66, 0.7, 6.7, 8.0, 8.8], "r²SCAN+rVV10": [-0.68, 0.77, 6.0, 7.3, 8.3], "optB88-vdW": [-0.6, 0.71, 6.6, 7.9, 8.8], "RPBE": [-0.77, 0.53, 8.6, 9.5, 10.1], "bonds_at_the_saddle": "C–C 1.82 Å", "log10_prefactor": 14.1}, {"step": "CHCHCHC* → CCHCHC* + H*", "times": "1/3", "rev-vdW-DF2": [-0.25, 0.33, 10.8, 11.2, 11.5], "r²SCAN+rVV10": [-0.31, 0.3, 11.0, 11.4, 11.7], "optB88-vdW": [-0.21, 0.38, 10.2, 10.7, 11.1], "RPBE": [-0.23, 0.36, 10.4, 10.9, 11.3], "bonds_at_the_saddle": "C–H 1.57 Å", "log10_prefactor": 14.1}, {"step": "CCHCHC* + O* → CCHCHCO*", "times": "1/3", "rev-vdW-DF2": [0.0, 1.73, -4.7, -1.5, 0.8], "r²SCAN+rVV10": [0.07, 1.94, -6.9, -3.3, -0.8], "optB88-vdW": [-0.02, 1.65, -3.8, -0.8, 1.4], "RPBE": [-0.1, 1.61, -3.4, -0.4, 1.7], "bonds_at_the_saddle": "C–O 1.89 Å", "log10_prefactor": 13.8}, {"step": "CCHCHCO* → CHCHC* + CO*", "times": "1/3", "rev-vdW-DF2": [-0.43, 0.87, 4.9, 6.5, 7.6], "r²SCAN+rVV10": [-0.47, 0.92, 4.3, 6.0, 7.2], "optB88-vdW": [-0.42, 0.87, 4.9, 6.5, 7.6], "RPBE": [-0.56, 0.68, 6.9, 8.1, 9.0], "bonds_at_the_saddle": "C–C 1.80 Å", "log10_prefactor": 14.1}, {"step": "CHCHC* → CCHC* + H*", "times": "1/3", "rev-vdW-DF2": [0.23, 0.75, 6.4, 7.6, 8.4], "r²SCAN+rVV10": [0.19, 0.75, 6.4, 7.6, 8.4], "optB88-vdW": [0.32, 0.84, 5.5, 6.8, 7.8], "RPBE": [0.29, 0.81, 5.8, 7.1, 8.0], "bonds_at_the_saddle": "C–H 1.63 Å", "log10_prefactor": 14.2}, {"step": "CCHC* → CHC* + C*", "times": "1/3", "rev-vdW-DF2": [-0.02, 1.13, 2.1, 4.2, 5.6], "r²SCAN+rVV10": [-0.18, 1.13, 2.2, 4.2, 5.6], "optB88-vdW": [0.04, 1.13, 2.2, 4.2, 5.6], "RPBE": [0.07, 1.18, 1.6, 3.7, 5.2], "bonds_at_the_saddle": "C–C 2.15 Å", "log10_prefactor": 14.1}, {"step": "CHC* + O* → CHCO*", "times": "1/3", "rev-vdW-DF2": [-0.22, 1.61, -4.2, -1.2, 0.9], "r²SCAN+rVV10": [-0.03, 1.78, -6.0, -2.7, -0.3], "optB88-vdW": [-0.32, 1.57, -3.7, -0.8, 1.3], "RPBE": [-0.56, 1.57, -3.8, -0.9, 1.2], "bonds_at_the_saddle": "C–O 1.90 Å", "log10_prefactor": 13.0}, {"step": "CHCO* → CO* + CH*", "times": "1/3", "rev-vdW-DF2": [-1.19, 0.24, 11.0, 11.4, 11.7], "r²SCAN+rVV10": [-1.33, 0.2, 11.4, 11.8, 12.0], "optB88-vdW": [-1.13, 0.32, 10.1, 10.7, 11.0], "RPBE": [-1.11, 0.31, 10.2, 10.8, 11.1], "bonds_at_the_saddle": "C–C 1.59 Å", "log10_prefactor": 13.5}, {"step": "O2* → O2(g)", "times": "23/6", "rev-vdW-DF2": [1.7, 1.7, -1.0, 2.1, 4.2], "r²SCAN+rVV10": [1.71, 1.71, -1.1, 2.0, 4.1], "optB88-vdW": [1.73, 1.73, -1.3, 1.8, 3.9], "RPBE": [0.92, 0.92, 7.3, 8.9, 10.0], "log10_prefactor": 17.0}, {"step": "CH* + O* → HCO*", "times": "1/3", "rev-vdW-DF2": [0.4, 1.68, -4.6, -1.5, 0.7], "r²SCAN+rVV10": [0.52, 1.84, -6.3, -2.9, -0.4], "optB88-vdW": [0.36, 1.69, -4.6, -1.5, 0.7], "RPBE": [0.28, 1.66, -4.4, -1.3, 0.9], "bonds_at_the_saddle": "C–O 1.81 Å", "log10_prefactor": 13.3}, {"step": "HCO* → CO* + H*", "times": "1/3", "rev-vdW-DF2": [-1.08, 0.34, 10.3, 10.8, 11.2], "r²SCAN+rVV10": [-1.15, 0.31, 10.7, 11.2, 11.5], "optB88-vdW": [-1.01, 0.39, 9.8, 10.4, 10.9], "RPBE": [-1.15, 0.35, 10.2, 10.8, 11.2], "bonds_at_the_saddle": "C–H 1.19 Å", "log10_prefactor": 13.9}, {"step": "C* + O* → CO*", "times": "1/3", "rev-vdW-DF2": [-0.96, 1.84, -6.1, -2.7, -0.3], "r²SCAN+rVV10": [-0.79, 2.03, -8.2, -4.4, -1.8], "optB88-vdW": [-1.0, 1.84, -6.1, -2.7, -0.3], "RPBE": [-1.24, 1.8, -5.7, -2.4, 0.0], "bonds_at_the_saddle": "C–O 1.86 Å", "log10_prefactor": 13.5}, {"step": "CO* + O* → CO2*", "times": "5/3", "rev-vdW-DF2": [0.95, 1.43, -2.1, 0.6, 2.5], "r²SCAN+rVV10": [1.12, 1.54, -3.2, -0.3, 1.7], "optB88-vdW": [0.86, 1.39, -1.6, 1.0, 2.9], "RPBE": [0.38, 1.36, -1.2, 1.3, 3.1], "bonds_at_the_saddle": "O–C 1.78 Å", "log10_prefactor": 13.2}, {"step": "CO2* → CO2(g)", "times": "5/3", "rev-vdW-DF2": [0.17, 0.17, 12.3, 12.4, 12.5], "r²SCAN+rVV10": [0.27, 0.27, 11.3, 11.6, 11.8], "optB88-vdW": [0.23, 0.23, 11.7, 11.9, 12.1], "RPBE": [-0.11, 0.0, 13.0, 13.1, 13.1], "log10_prefactor": 14.0}, {"step": "H* + O* → OH*", "times": "1/2", "rev-vdW-DF2": [0.29, 1.29, 0.6, 2.9, 4.5], "r²SCAN+rVV10": [0.29, 1.4, -0.6, 1.9, 3.7], "optB88-vdW": [0.25, 1.3, 0.4, 2.8, 4.4], "RPBE": [0.3, 1.27, 0.8, 3.1, 4.7], "bonds_at_the_saddle": "O–H 1.36 Å", "log10_prefactor": 14.2}, {"step": "OH* + H* → H2O*", "times": "1/2", "rev-vdW-DF2": [0.03, 0.95, 4.0, 5.8, 7.0], "r²SCAN+rVV10": [0.17, 1.14, 2.0, 4.1, 5.5], "optB88-vdW": [-0.01, 0.94, 4.1, 5.8, 7.0], "RPBE": [-0.24, 0.77, 5.9, 7.3, 8.3], "bonds_at_the_saddle": "O–H 1.53 Å", "log10_prefactor": 14.1}, {"step": "H2O* → H2O(g)", "times": "1/2", "rev-vdW-DF2": [0.5, 0.5, 10.1, 10.8, 11.3], "r²SCAN+rVV10": [0.64, 0.64, 8.6, 9.6, 10.2], "optB88-vdW": [0.51, 0.51, 10.0, 10.7, 11.2], "RPBE": [0.08, 0.08, 13.0, 13.1, 13.1], "log10_prefactor": 15.2}]}]}, "competing_reactions": {"fastest_steps_of_each_reactant_and_ligand": {"RhCp(CO)2*": [{"step": "RhCp(CO)2* → RhCp(CO)* + CO*", "values": "as above"}, {"step": "RhCp(CO)2* → Rh(cyclo[CCHCHCHCH])(CO)2* + H*", "rev-vdW-DF2": [-0.88, 0.53, 8.7, 9.4, 9.8], "r²SCAN+rVV10": [-1.12, 0.44, 9.7, 10.2, 10.5], "optB88-vdW": [-0.66, 0.75, 6.4, 7.4, 8.2], "RPBE": [-0.12, 1.17, 2.0, 3.8, 5.1], "bonds_at_the_saddle": "C–H 1.58 Å", "log10_prefactor": 14.0}, {"step": "RhCp(CO)2* → Rh(CO)2* + (Cp)*", "note": "Its top is the highest of several saddles.", "rev-vdW-DF2": [-0.84, 0.44, 8.4, 9.1, 9.6], "r²SCAN+rVV10": [-1.05, 0.42, 8.6, 9.3, 9.8], "optB88-vdW": [-0.68, 0.44, 8.4, 9.2, 9.7], "RPBE": [-0.24, 0.63, 6.4, 7.5, 8.2], "bonds_at_the_saddle": "Rh–C 2.20 Å", "log10_prefactor": 13.0}, {"step": "RhCp(CO)2* → RhCp(CO)2(g)", "rev-vdW-DF2": [3.17, 3.17, -15.2, -9.4, -5.4], "r²SCAN+rVV10": [3.64, 3.64, -20.1, -13.5, -8.9], "optB88-vdW": [3.18, 3.18, -15.2, -9.4, -5.4], "RPBE": [1.42, 1.42, 3.6, 6.1, 7.8], "log10_prefactor": 18.5}], "(Cp)*": [{"step": "(Cp)* → cyclo[CCHCHCHCH]* + H*", "rev-vdW-DF2": [0.69, 1.13, 2.8, 4.7, 6.0], "r²SCAN+rVV10": [0.66, 1.16, 2.6, 4.5, 5.9], "optB88-vdW": [0.74, 1.19, 2.3, 4.2, 5.6], "RPBE": [0.74, 1.19, 2.3, 4.2, 5.6], "bonds_at_the_saddle": "C–H 1.71 Å", "log10_prefactor": 14.7}, {"step": "(Cp)* → CHCHCHCHCH*", "values": "as above"}, {"step": "(Cp)* + O* → cyclo[CCHCHCHCH]* + OH*", "rev-vdW-DF2": [0.98, 1.73, -3.6, -0.7, 1.5], "r²SCAN+rVV10": [0.95, 1.82, -4.6, -1.4, 0.8], "optB88-vdW": [1.0, 1.76, -4.0, -0.9, 1.2], "RPBE": [1.04, 1.77, -4.0, -1.0, 1.2], "bonds_at_the_saddle": "C–H 1.57 Å, H–O 1.13 Å", "log10_prefactor": 14.6}], "CO*": [{"step": "CO* → CO(g)", "values": "as above"}, {"step": "CO* → C* + O*", "rev-vdW-DF2": [0.96, 2.8, -16.9, -11.8, -8.2], "r²SCAN+rVV10": [0.79, 2.83, -17.2, -12.1, -8.4], "optB88-vdW": [1.0, 2.84, -17.4, -12.2, -8.5], "RPBE": [1.24, 3.04, -19.5, -13.9, -10.0], "bonds_at_the_saddle": "C–O 1.86 Å", "log10_prefactor": 12.8}]}, "the_precursor_alone": {"about": "One dose and purge of the precursor on the clean face at 400 °C, in rev-vdW-DF2's simulation.", "gases_given_off_less_taken_up_per_nm2": {"CO(g)": 8.8, "RhCp(CO)2(g)": -4.4, "H2(g)": 3.8, "CpH(g)": 0.42, "C2H2(g)": 0.018}, "left_on_each_nm2": {"CCHCHCHC*": 3.7, "CCHCHC*": 0.29}, "one_of_its_routes": "RhCp(CO)2(g) → Rh(s) + CCHCHCHC* + 2 CO(g) + H2(g)", "steps": [{"step": "RhCp(CO)2(g) → RhCp(CO)2*", "values": "as above"}, {"step": "RhCp(CO)2* → RhCp(CO)* + CO*", "values": "as above"}, {"step": "RhCp(CO)* → Rh(Cp)* + CO*", "values": "as above"}, {"step": "Rh(Cp)* → Rh* + (Cp)*", "values": "as above"}, {"step": "(Cp)* → cyclo[CCHCHCHCH]* + H*", "values": "as above"}, {"step": "cyclo[CCHCHCHCH]* → CHCHCHCHC*", "rev-vdW-DF2": [-0.57, 0.85, 4.3, 5.8, 6.9], "r²SCAN+rVV10": [-0.67, 0.87, 4.1, 5.6, 6.7], "optB88-vdW": [-0.51, 0.9, 3.8, 5.4, 6.5], "RPBE": [-0.5, 0.89, 3.9, 5.4, 6.6], "bonds_at_the_saddle": "C–C 1.98 Å", "log10_prefactor": 13.3}, {"step": "CHCHCHCHC* → CCHCHCHC* + H*", "values": "as above"}, {"step": "CO* → CO(g)", "times": "2", "values": "as above"}, {"step": "2 H* → H2*, with no saddle by assumption", "note": "Many starts of H2* fell apart as they relaxed on the learned potential PET-MAD, so the simulation lets it split and rejoin with no saddle, beside any path that has one. DFT didn't test that.", "reaction_energy_eV": {"rev-vdW-DF2": 0.57, "r²SCAN+rVV10": 0.62, "optB88-vdW": 0.53, "RPBE": 0.53}}, {"step": "H2* → H2(g)", "rev-vdW-DF2": [0.47, 0.47, 9.4, 10.2, 10.7], "r²SCAN+rVV10": [0.65, 0.65, 7.4, 8.6, 9.3], "optB88-vdW": [0.39, 0.39, 10.3, 10.9, 11.3], "RPBE": [0.22, 0.22, 12.0, 12.3, 12.6], "log10_prefactor": 14.3}, {"step": "Rh* → Rh(s)", "values": "as above"}]}, "by_thermodynamics": {"about": "Each reactant's most favourable overall reaction by itself or with the film, whatever its rate, among the calculated solids and this network's gases, by rev-vdW-DF2's free energy at 300 °C.", "RhCp(CO)2": {"reaction": "RhCp(CO)2(g) → Rh(s) + 19/4 C(s) + CO2(g) + 5/4 CH4(g)", "electronic energy, and free energy at 200, 300 and 400 °C with each gas at 1 bar, in eV": {"rev-vdW-DF2": [-3.49, -3.92, -4.01, -4.08], "r²SCAN+rVV10": [-3.61, -4.04, -4.12, -4.2], "optB88-vdW": [-3.52, -3.95, -4.04, -4.11], "RPBE": [-2.49, -2.91, -3.0, -3.07]}, "agreement": "The functionals agree on the sign at 300 °C, where they differ by up to 1.12 eV, or 30% of its mean size."}, "O3": {"reaction": "3/2 Rh(s) + O3(g) → 3/2 RhO2(s)", "electronic energy, and free energy at 200, 300 and 400 °C with each gas at 1 bar, in eV": {"rev-vdW-DF2": [-5.55, -4.43, -4.21, -3.99], "r²SCAN+rVV10": [-6.35, -5.22, -5.01, -4.79], "optB88-vdW": [-5.94, -4.82, -4.6, -4.38], "RPBE": [-4.22, -3.1, -2.88, -2.67]}, "agreement": "The functionals agree on the sign at 300 °C, where they differ by up to 2.13 eV, or 51% of its mean size."}}, "decomposition_in_the_gas": {"method": "Single points in Gaussian bases in our DFT code, on PBE0-D3(BJ) structures, for the single steps that a search with the learned potential OrbMol-v2 found likeliest. Saddles have transition-state theory's rates, and bonds that break without one a ceiling, from rejoining at every collision. The rates are for 10 Pa of the vapour in 100 Pa of N2, and are forward ones alone, so less is lost where the products rejoin. Surfaces, chains and routes of several steps aren't counted, and can be far faster. Against 5 measured rates of silanes' and aluminium alkyls' eliminations at high pressure, the rates were off by a mean factor of 18.1 in ωB97M-V, 19.8 in PBE0-D3(BJ) and 86.0 in r²SCAN-D4. As free-energy barriers, in ωB97M-V, 8 differences between them of over 0.2 eV (0.68 on average) were 29% off, and 100% had the right sign. So ωB97M-V missed our pass mark (tenfold, with differences under 50% off and 85% right in sign). No transition metal's rate was checked, nor the slowing at low pressure. These rates aren't in the simulation.", "RhCp(CO)2": {"fastest_at_400_°C": "RhCp(CO)2 → RhCp(CO) + CO", "log10 of a ceiling on the calculated channels' forward rate per second at 200, 300 and 400 °C": {"ωB97M-V": [-5.1, -1.1, 1.8], "PBE0-D3(BJ)": [-8.3, -3.7, -0.5], "r²SCAN-D4": [-9.8, -5.0, -1.6], "ωB97M(2)": [-7.9, -3.4, -0.2], "CCSD(T)": [-7.0, -2.6, 0.5]}}, "O3": {"fastest_at_400_°C": "O3 → O2 + O", "log10 of a ceiling on the calculated channels' forward rate per second at 200, 300 and 400 °C": {"ωB97M-V": [0.5, 1.8, 2.7], "PBE0-D3(BJ)": [0.5, 1.8, 2.7], "r²SCAN-D4": [-1.4, 0.2, 1.4], "ωB97M(2)": [0.3, 1.6, 2.5], "CCSD(T)": [-1.6, 0.1, 1.3]}}}}, "simulated_growth": {"about": "Simulated every 25 °C. Growth is the metal's atoms a nm² in the last cycle, and counts from 0.15. It's unlimited, as in chemical vapour deposition, if it's over 30 or if a dose of the precursor by itself still deposits over a quarter as much after 200 to 1,900 s of it, on the shared steps, which lack any traps or routes that this cycle's add. That deposit may then still be changing, by tenfold or more. What one reactant deposits otherwise is named at about that share, and etching is a net loss of the metal. Such rates assume an endless supply of gas. Self-limited growth needn't be saturated, since the cycle may clear the residues that stop a reactant by itself. A window is where growth is self-limited, the metal's share of the deposit is within 9 at.% of the film's, the precursor doesn't go on depositing with its residues, and no foreign solid is named. One is named only if it's favoured at the end of every dose (in unlimited growth, of the precursor's), among the elements and the incomplete set of compounds, nearly all binary, that were calculated. The face also has to hold over one atom a nm² of each of its foreign elements, even if only in whole ligands, so a solid may be favoured within a window too. Of several, the one that gains most for each of its atoms is named, though another may be more stable. Wherever growth passed those tests as self-limited, up to five cycles were also run with the precursor's dose 100 times as long, and likewise with that of any co-reactant with Al or Zn. The precursor's part of a deposit is its metal, and that co-reactant's is all the rest. Unless that part was then under 4.5 atoms a nm², or under 7.5 times the usual growth, whole runs followed with the dose 10 and 100 times as long, and one that swings gives its mean. A rise from one length to the next is steep if each usual dose's length adds over 0.15 atoms a nm², and over a quarter of the usual growth. Growth doesn't count as self-limited where that part passes 45 atoms a nm² (80 for the precursor on a metal, with a co-reactant of Si or B, or with one of Al or Zn where the precursor alone deposits under 0.15) with or after a steep rise, even if it then levels off. Where the hundredfold dose gave under 45, but over 13.5 and over 22.5 times the usual growth, a dose 1,000 times as long was run too, which counts only if its own rise is steep. All those runs start from the clean face, which a longer dose can poison sooner, so a rise can be missed. The amounts are given up to 400 °C, and not for the further runs. All four functionals put every checked deposition from a halide, a carbonyl or RuO4 too far uphill, by about half of its enthalpy's mean size, so a lack of growth, or etching, may be false even where they agree.", "doubt": "The precursor's carbon has no sink in the model's main runs, so any that stays shuts the face, and limits the growth by assumption. A lack of deposition by the precursor alone, or a window's upper end, is therefore no sign that it's stable. In the other limit, if its carbon can also become graphite with no barrier, which may be too easy, the precursor alone first goes on depositing at 400 °C in rev-vdW-DF2. Only bare C atoms and chains become graphite, so any other fragments can jam the face, and delay that by over 100 K. Whether rev-vdW-DF2 has a window rests on which adsorbates are assumed to crowd each other.", "rev-vdW-DF2": {"outcomes": {"50 to 100 °C": "no growth of Rh, with solid RhO2 favoured", "125 to 650 °C": "self-limited growth"}, "°C": [100, 150, 200, 250, 300, 350, 400], "Rh in a cycle": [0, 6.9, 12, 11, 8.5, 6.6, 4.7], "Rh from the precursor alone, with no sink for its carbon": [0.02, 0, 0, 0, 0, 0, 0], "Rh from the precursor alone, if its residues can form solids, and its carbon graphite, with no barrier": [0.02, 0, 0, 0, 0, 0.008, 0.45], "C left in broken ligands by its first dose": [4.9, 9.7, 20, 20, 20, 20, 20], "at_100_°C_where_the_cycles_give_no_growth": {"left_on_each_nm2": {"O*": 16, "CCHC*": 2.2, "RhO(Cp)*": 1.7, "Rh(cyclo[CCHCHCHCH])(CO)2*": 0.08}, "most_limiting_step": "Rh(cyclo[CCHCHCHCH])(CO)2* → Rh(CO)2* + cyclo[CCHCHCHCH]*, in the dose and purge of O3. Its barrier on the bare face is 0.72 eV. Made ten times faster both ways, it raises the growth a few cycles later from 2.7e-07 to 2.7e-06, the most of 1 tried that pile up no residue. Over the last 20 of 200 more cycles the mean growth is 2.9e-06 with that haste, and 2.6e-07 without."}}, "r²SCAN+rVV10": {"outcomes": {"50 to 125 °C": "no growth of Rh, with solid RhO2 favoured", "150 °C": "self-limited growth, with solid Rh2O3 favoured", "175 to 650 °C": "self-limited growth"}, "°C": [100, 150, 200, 250, 300, 350, 400], "Rh in a cycle": [0, 5.1, 7.0, 11, 10, 9.3, 6.9], "Rh from the precursor alone, with no sink for its carbon": [0, 0.028, 0, 0, 0, 0, 0], "Rh from the precursor alone, if its residues can form solids, and its carbon graphite, with no barrier": [0, 0.028, 0, 0, 0, 0, 0.37], "C left in broken ligands by its first dose": [4.1, 7.7, 10, 20, 20, 20, 20], "at_125_°C_where_the_cycles_give_no_growth": {"left_on_each_nm2": {"O*": 16, "RhO(Cp)*": 2.9, "CCHC*": 0.087, "Rh(cyclo[CCHCHCHCH])(CO)2*": 0.06}, "most_limiting_step": "Rh(cyclo[CCHCHCHCH])(CO)2* → Rh(CO)2* + cyclo[CCHCHCHCH]*, in the dose and purge of O3. Its barrier on the bare face is 0.78 eV. Made ten times faster both ways, it raises the growth a few cycles later from 2.4e-06 to 2.2e-05, the most of 1 tried that pile up no residue. Over the last 20 of 200 more cycles the mean growth is 2.5e-05 with that haste, and 2.4e-06 without."}}, "optB88-vdW": {"outcomes": {"50 to 100 °C": "no growth of Rh, with solid RhO2 favoured", "125 to 650 °C": "self-limited growth"}, "°C": [100, 150, 200, 250, 300, 350, 400], "Rh in a cycle": [0, 9.0, 12, 9.3, 7.5, 6.2, 4.9], "Rh from the precursor alone, with no sink for its carbon": [0.024, 0, 0, 0, 0, 0, 0], "Rh from the precursor alone, if its residues can form solids, and its carbon graphite, with no barrier": [0.024, 0, 0, 0, 0, 0.0084, 0.31], "C left in broken ligands by its first dose": [1.4, 14, 20, 20, 20, 20, 20], "at_100_°C_where_the_cycles_give_no_growth": {"left_on_each_nm2": {"O*": 16, "CCHC*": 2.9, "RhO(Cp)*": 1.4}, "most_limiting_step": "The face is still slowly filling with C and O, of which the doses remove less than they bring."}}, "RPBE": {"outcomes": {"50 to 225 °C": "no growth of Rh, with solid RhO2 favoured", "250 to 550 °C": "self-limited growth", "575 to 650 °C": "etching"}, "°C": [100, 150, 200, 250, 300, 350, 400], "Rh in a cycle": [0, 0, 0, 3.5, 3.9, 4.2, 4.1], "Rh from the precursor alone, with no sink for its carbon": [0.016, 0.0086, 0, 0, 0, 0, 0], "Rh from the precursor alone, if its residues can form solids, and its carbon graphite, with no barrier": [0.016, 0.0086, 0, 0, 0.029, 0.75, 3.8], "C left in broken ligands by its first dose": [1.0, 8.2, 11, 13, 13, 13, 13], "at_225_°C_where_the_cycles_give_no_growth": {"left_on_each_nm2": {"O*": 13, "RhO(Cp)*": 3.1}, "most_limiting_step": "The face is still slowly filling with C and O, of which the doses remove less than they bring."}}, "rev-vdW-DF2, if every adsorbate crowds every other": {"50 to 225 °C": "no growth of Rh, with solid RhO2 favoured", "250 to 325 °C": "no growth of Rh, with solid C favoured", "350 to 475 °C": "self-limited growth, with solid C favoured", "500 to 650 °C": "self-limited growth"}}, "one_simulated_cycle": {"about": "Cycle 3 of rev-vdW-DF2's simulation at 275 °C, on each nm². Only the largest amounts are given.", "doses": [{"dose": "RhCp(CO)2", "gases_given_off_less_taken_up": {"CO2(g)": 12, "RhCp(CO)2(g)": -9.6, "CO(g)": 9.0, "CpH(g)": 5.5, "H2(g)": 1.6, "H2O(g)": 0.28}, "left_after_its_purge": {"CCHCHCHC*": 2.8, "O*": 2.2, "CCHCHC*": 1.3}}, {"dose": "O3", "gases_given_off_less_taken_up": {"O2(g)": 24000000, "O3(g)": -16000000, "CO2(g)": 19, "H2O(g)": 4.5, "H2(g)": 0.94}, "left_after_its_purge": {"O*": 15}}]}, "simulated_window_up_to_400_°C": {"rev-vdW-DF2": "125 to 400 °C", "r²SCAN+rVV10": "175 to 400 °C", "optB88-vdW": "125 to 400 °C", "RPBE": "250 to 400 °C", "agreement": "All have one, and share 250 to 400 °C.", "rev-vdW-DF2, if every adsorbate crowds every other": "none", "rev-vdW-DF2, if the steps whose tops weren't found have no barrier": "125 to 400 °C", "what the precursor's own deposition leaves of each window if its carbon can also become graphite with no barrier": {"rev-vdW-DF2": "125 to 400 °C", "r²SCAN+rVV10": "175 to 400 °C", "optB88-vdW": "125 to 400 °C", "RPBE": "250 to 350 °C"}, "caveat": "Within rev-vdW-DF2's window, a long dose of the precursor by itself favours solid C. It might go on decomposing on that solid, which the model can't show, so a real window may end far lower.", "solids_within_a_cycle": "At 275 °C rev-vdW-DF2 favours solid C after RhCp(CO)2, by 0.88 eV an atom; and RhO2 after O3, by 1.21 eV an atom. The model keeps such atoms on top, for another dose to remove, so a real film may be less pure, or that solid.", "self-limited growth, without the window's other conditions": {"rev-vdW-DF2": "125 to 400 °C", "r²SCAN+rVV10": "150 to 400 °C", "optB88-vdW": "125 to 400 °C", "RPBE": "250 to 400 °C"}}}